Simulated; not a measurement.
{"formula": "Ca2PdF6", "space_group": "Cmce", "property": "lattice thermal conductivity", "of": {"temperature_K": 600}, "method": {"name": "the phonons' Boltzmann equation with three-phonon, four-phonon and isotope scattering, and wave-like tunnelling between branches, on forces from r²SCAN", "program": "The DFT code, phono3py 4.13 and FourPhonon 1.3, with our own scripts for the force constants", "known_error": "In our test of r²SCAN near 300 K on 7 crystals with such strongly damped phonons, it was typically a factor of 1.4 from the measured value, and mostly too low."}, "notes": ["The crystal is taken as perfectly ordered, and any mixing of its elements on one kind of site, as in a solid solution, would usually lower the conductivity, and greatly if their masses differ widely.", "The conductivity is a mean over directions, for the perfect lattice as it is at 0 K, whether or not that survives to this temperature.", "The force constants were fitted to the forces in 78 randomly displaced supercells, with Born charges found by perturbation theory with r²SCAN.", "The strongest bonds set the cubic forces' share, which says little of a loosely held atom.", "The carriers' medians are weighted by the heat that each mode carries, and that of the free path needn't be the product of the other two. These medians follow whichever modes still carry the heat, so more scattering can raise them.", "Branches are counted from the lowest at each wavevector.", "The phonons' mesh has 486 wavevectors, and a listed mode's share of the heat is that of all its equivalent wavevectors together. The modes nearest Γ also stand for the longer waves that the mesh misses, so their shares, and those of the lowest frequencies, depend on the mesh.", "Tunnelling between branches is in the conductivity, and is left out of the shares of the heat and of the medians.", "An element's sites are numbered in the order in which the structure lists them.", "Wavevectors q are in the reciprocal axes of the conventional cell.", "The remaining notes are on the crystal's structure and ground state.", "In our tests on compounds of Rh, Ir, Pd, Pt or Au with oxygen or a halogen, the gap in r²SCAN was typically 30 to 50% narrower than HSE06's, which may itself be too wide."], "caution": "Some of these results are doubtful; see the notes after them.", "structure": {"cell": {"a": 16.101, "b": 5.49, "c": 5.481}, "sites": [["Ca", "8d", 0.3332, 0, 0], ["Pd", "4a", 0, 0, 0], ["F", "8e", 0.25, 0.2357, 0.25], ["F", "16g", 0.0902, 0.1743, 0.8245]], "relaxed_in": "r²SCAN", "starting_structure": "a guess, made by putting other elements into another crystal's structure, and relaxing or resizing it with learned potentials"}, "values": {"conductivity_W_per_m_K": 2.2, "conductivity_by_axis_W_per_m_K": {"a": 2.0, "b": 2.3, "c": 2.2}, "isotopically_pure_conductivity_W_per_m_K": 2.2, "conductivity_in_100_nm_grains_W_per_m_K": 1.9, "conductivity_by_axis_within_one_100_nm_grain_W_per_m_K": {"a": 1.7, "b": 2.0, "c": 2.0}, "frequency_below_which_heat_is_carried_in_100_nm_grains_cm-1": {"50%": 71, "90%": 227}, "percent_of_heat_by_the_lowest_three_branches_in_100_nm_grains": 65, "lattice_thermal_diffusivity_mm2_per_s": 0.73, "isochoric_heat_capacity_MJ_per_m3_K": 2.96, "heat_carriers": {"median_free_path_nm": 9.2, "median_speed_km_per_s": 2.7, "median_lifetime_ps": 3.1, "percent_of_heat_capacity_that_carries_half_the_heat": 0.86}, "frequency_below_which_heat_is_carried_cm-1": {"50%": 62, "90%": 212}, "percent_of_heat_by_frequency_cm-1": {"0 to 50": 38, "50 to 100": 36, "100 to 150": 8, "150 to 200": 7, "200 to 250": 4, "250 to 300": 3, "over 300": 4}, "percent_of_heat_by_branch": {"1": 22, "2": 27, "3": 22, "4": 3, "5": 3, "6": 1, "7 to 54": 23}, "modes_that_carry_the_most_heat": [{"branch": 3, "at": "q = (1/3, 0, 0)", "equivalent_wavevectors": 2, "frequency_cm-1": 44, "speed_km_per_s": 6.2, "lifetime_ps": 12, "percent_of_heat": 4.1}, {"branch": 2, "at": "q = (1/3, 0, 1/9)", "equivalent_wavevectors": 4, "frequency_cm-1": 30, "speed_km_per_s": 3.1, "lifetime_ps": 20, "percent_of_heat": 2.7}, {"branch": 2, "at": "q = (1/3, 1/9, 0)", "equivalent_wavevectors": 4, "frequency_cm-1": 31, "speed_km_per_s": 3.1, "lifetime_ps": 19, "percent_of_heat": 2.6}, {"branch": 2, "at": "q = (1/3, 1/9, 1/9)", "equivalent_wavevectors": 8, "frequency_cm-1": 38, "speed_km_per_s": 3.1, "lifetime_ps": 11, "percent_of_heat": 2.6}, {"branch": 3, "at": "q = (0, 1/9, 0)", "equivalent_wavevectors": 2, "frequency_cm-1": 36, "speed_km_per_s": 5.2, "lifetime_ps": 10, "percent_of_heat": 2.3}, {"branch": 3, "at": "q = (0, 0, 1/9)", "equivalent_wavevectors": 2, "frequency_cm-1": 36, "speed_km_per_s": 5.1, "lifetime_ps": 10, "percent_of_heat": 2.3}, {"branch": 1, "at": "q = (0, 1/9, 1/9)", "equivalent_wavevectors": 4, "frequency_cm-1": 27, "speed_km_per_s": 2.7, "lifetime_ps": 20, "percent_of_heat": 2.1}, {"branch": 3, "at": "q = (1/3, 0, 1/9)", "equivalent_wavevectors": 4, "frequency_cm-1": 55, "speed_km_per_s": 5.4, "lifetime_ps": 4.3, "percent_of_heat": 1.8}], "heat_capacity_weighted_anharmonic_linewidth_percent_of_frequency": 6.7, "cubic_forces_at_classical_thermal_displacements_percent_of_harmonic": 28, "four_phonon_percent_of_heat_carrying_phonons_scattering": 12, "tunnelling_percent_of_conductivity": 28}, "ground_state": {"method": "r²SCAN", "program": "dft", "energy_above_hull_meV_per_atom": 10, "magnetic_order": "none"}, "notes_on_the_results": {"notes": ["The conductivity would be 11% higher without four-phonon scattering, and unchanged in the relaxation-time approximation.", "Our own correction for the longest sound waves, which phono3py's mesh samples poorly, gives 10% of the conductivity.", "The grains' walls are taken to scatter every phonon. The conductivity in grains includes 0.61 W/(m K) of tunnelling, which was calculated again with the walls' scattering added to the modes' widths. The values by axis within one grain include tunnelling.", "Tunnelling isn't calculated again for the mean values without four-phonon scattering and with one isotope of each element, but is held at 0.61 W/(m K).", "By the fitted force constants, the lowest optical mode at Γ is 102 cm⁻¹, with 84% of its kinetic energy on F (82% on F2) and 16% on Ca; and the lowest mode of the waves that double the cell, at the zone-boundary point q = (1, 0, 0), is 56 cm⁻¹, moving the atoms mostly along c, with 56% of its kinetic energy on Pd and 36% on F (36% on F2). A mode can be low because its atoms are heavy, so these shares needn't show which atom is held most loosely.", "At 600 K its phonons are strongly damped. Heat then also shifts their frequencies, which is left out, and can change the value by a third or more.", "A separate calculation of its harmonic spectrum, by frozen waves, found no imaginary mode at its own wavevectors."]}, "run_times": {"this_property": ["Drawing of randomly displaced supercells: 2 s on 4 vCPUs (Intel Xeon).", "r²SCAN single point, 80 runs: from 9 s (54 atoms, 18 k-points) to 36 s (90 atoms, 12 k-points) on 16 vCPUs (AMD EPYC), summing to 23 min.", "r²SCAN single point, 2 runs (54 atoms, 6 k-points): 21 to 23 s each on 4 vCPUs (AMD EPYC).", "r²SCAN DFPT permittivity and Born charges with their ground state (18 atoms, 75 k-points, further k-points of its own for the field's response): 16 s on 16 vCPUs (AMD EPYC).", "phono3py and FourPhonon, phonon Boltzmann transport with three-phonon scattering and randomly sampled four-phonon processes, after a fit of force constants to given forces (18 atoms, 486 three-phonon q-points): 5.9 min on 16 vCPUs (AMD EPYC).", "Together these used 7.8 vCPU-hours."]}}